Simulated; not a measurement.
{"material": "amorphous Si₁O₀.₈N₀.₈ on 4H-SiC", "family": "amorphous insulators on GaN and silicon carbide", "design": {"channel": "4H-SiC", "host": "Si", "guest": null, "share": 0.4, "nitrogen": 0.5}, "what": "one cell of amorphous Si₁O₀.₈N₀.₈", "formula": "N38O39Si48", "method": "Quenched from the melt with the learned potential PET-MAD, which also gave the vibrations, and relaxed with its cell in r²SCAN (our DFT code). The gap with vibrations is from one snapshot, so its difference from the gap at rest is noisy. A gap is at Γ. It passes over one filled level for every 20 anions, and up to as many empty ones that are spread over fewer than ten atoms. The optical permittivity is from r²SCAN in VASP.", "check_against_measurements": {"summary": "Barriers for holes were compared with 18 photoemission values from three groups, mostly of simple oxides on GaN. A change of insulator within one group's values was 0.63 eV off, against 1.03 eV for predicting no change, but among the metal oxides alone it was hardly better than predicting no change. Barriers for electrons failed the same check (1.6 eV off, no better than no change), and oxynitrides, the interface's own dipole and the other properties are unchecked.", "properties": {"barrier for holes": {"bar": "missed, with an error in a change of 0.63 eV, where 0.5 was allowed and predicting no change gives 1.03", "least_change_taken_as_resolved": "0.65 eV"}}, "failed": {"barrier for electrons": "an error in a change of 1.63 eV, against a bar of 0.50 and 1.60 for predicting no change"}}, "known_limit": "Against 12 measured cases on GaN and SiC, ten of this method's conduction edges were within about 0.8 eV, as often high as low. MgO's was about 3 eV too low, and that of an oxide of Al and Ti 1.5 eV too high. So a change in the barrier for electrons between insulators was no better than predicting none.", "caveats": ["By our own rule, a cell is partly crystallised if its cations' strongest Bragg peak is over half a perfect crystal's. Glassy ones have 0.15 to 0.4 of it, and some lie between.", "The hybrid's gaps of these glasses can miss those of real films by about 2 eV either way. Silica's is 9.9 eV against a measured 8.9 (Afanas'ev and Stesmans, 2000), and MgO's barriers on GaN are 2.3 eV for holes and 0.1 for electrons, against a measured 1.2 and 2.8 (Supardan and colleagues, 2019)."], "quench_ps": 13.8, "partly_crystallised": false, "density_g_cm3": 2.528, "optical_permittivity_zz": 2.969, "gap_ev": {"r2scan": 4.174, "hse06": 5.136, "dielectric_dependent_pbe0": 6.699, "dielectric_dependent_pbe0_with_vibrations": 6.478}, "cations": {"Si": {"anions_around": 3.917, "median_bond_angstrom": 1.694}}, "largest_force_left_ev_angstrom": 0.049, "structure_from_learned_potential": {"lattice_angstrom": [[11.801, 0.0, 0.0], [0.0, 11.801, 0.0], [0.0, 0.0, 11.801]], "sites_fractional": [["Si", 0.3299, 0.59, 0.8973], ["N", 0.6493, 0.3357, 0.1972], ["O", 0.8398, 0.5536, 0.4224], ["N", 0.0681, 0.6599, 0.0151], ["Si", 0.4021, 0.8001, 0.8007], ["N", 0.3191, 0.1834, 0.3879], ["N", 0.9858, 0.6394, 0.2346], ["Si", 0.3653, 0.3989, 0.7321], ["O", 0.7843, 0.1294, 0.47], ["Si", 0.8299, 0.0317, 0.3873], ["Si", 0.7788, 0.3691, 0.8911], ["O", 0.0839, 0.5203, 0.5581], ["O", 0.4099, 0.2124, 0.5985], ["Si", 0.5219, 0.4728, 0.533], ["N", 0.1125, 0.4492, 0.9327], ["Si", 0.2379, 0.0973, 0.478], ["O", 0.1014, 0.2299, 0.8851], ["N", 0.6168, 0.0698, 0.9519], ["O", 0.2962, 0.8627, 0.8626], ["O", 0.4192, 0.5735, 0.2385], ["N", 0.5916, 0.1038, 0.1759], ["Si", 0.4476, 0.2567, 0.3775], ["N", 0.4104, 0.7802, 0.4255], ["Si", 0.6736, 0.0324, 0.0854], ["N", 0.3968, 0.8059, 0.6557], ["Si", 0.9305, 0.9938, 0.0625], ["O", 0.2152, 0.4428, 0.394], ["N", 0.5456, 0.2916, 0.0121], ["Si", 0.5825, 0.9368, 0.9361], ["N", 0.4171, 0.2654, 0.2286], ["Si", 0.2794, 0.2, 0.2493], ["Si", 0.7023, 0.8175, 0.3336], ["O", 0.119, 0.9888, 0.7789], ["Si", 0.2741, 0.2475, 0.6377], ["Si", 0.9786, 0.7285, 0.7479], ["N", 0.7051, 0.4652, 0.8196], ["Si", 0.0936, 0.585, 0.8912], ["Si", 0.0297, 0.9729, 0.3667], ["O", 0.8803, 0.4558, 0.6158], ["N", 0.4945, 0.4325, 0.6747], ["Si", 0.5885, 0.056, 0.3155], ["Si", 0.215, 0.4926, 0.5257], ["Si", 0.335, 0.6361, 0.1458], ["O", 0.5178, 0.8729, 0.842], ["O", 0.0607, 0.3794, 0.7218], ["Si", 0.1002, 0.6101, 0.153], ["O", 0.9111, 0.3476, 0.872], ["Si", 0.2114, 0.4333, 0.0396], ["N", 0.9233, 0.9481, 0.4644], ["Si", 0.5426, 0.2423, 0.1549], ["O", 0.4809, 0.9739, 0.3266], ["O", 0.5197, 0.0214, 0.6273], ["N", 0.3044, 0.5484, 0.0329], ["N", 0.9514, 0.7642, 0.6185], ["O", 0.0428, 0.0866, 0.1085], ["O", 0.1436, 0.0393, 0.395], ["Si", 0.6326, 0.4557, 0.707], ["O", 0.2633, 0.3058, 0.0169], ["Si", 0.0055, 0.1812, 0.2209], ["N", 0.5987, 0.7137, 0.2775], ["N", 0.0087, 0.8169, 0.858], ["N", 0.146, 0.4703, 0.1659], ["Si", 0.9195, 0.8996, 0.5986], ["N", 0.764, 0.3996, 0.0297], ["Si", 0.9134, 0.5345, 0.3073], ["N", 0.3252, 0.978, 0.4987], ["Si", 0.0435, 0.3484, 0.8537], ["Si", 0.5979, 0.2066, 0.9027], ["N", 0.4902, 0.6103, 0.5057], ["N", 0.7056, 0.9721, 0.3323], ["O", 0.4799, 0.3784, 0.4405], ["O", 0.6461, 0.7898, 0.4603], ["N", 0.8283, 0.7872, 0.2976], ["N", 0.1641, 0.8918, 0.0679], ["O", 0.2131, 0.6354, 0.8394], ["N", 0.9433, 0.0763, 0.301], ["O", 0.8262, 0.4727, 0.2241], ["N", 0.3048, 0.2712, 0.782], ["O", 0.9022, 0.2652, 0.1802], ["N", 0.6646, 0.4874, 0.5713], ["O", 0.2598, 0.0929, 0.1635], ["Si", 0.5301, 0.6381, 0.1769], ["Si", 0.6252, 0.4117, 0.0695], ["N", 0.9425, 0.8517, 0.0907], ["Si", 0.0038, 0.489, 0.6633], ["Si", 0.3961, 0.954, 0.6205], ["Si", 0.0483, 0.8036, 0.0004], ["O", 0.0038, 0.4343, 0.3401], ["N", 0.25, 0.0816, 0.9395], ["O", 0.8084, 0.0462, 0.097], ["Si", 0.5224, 0.1586, 0.6554], ["Si", 0.3804, 0.702, 0.5439], ["O", 0.6353, 0.2228, 0.6067], ["O", 0.7606, 0.3384, 0.4495], ["N", 0.8951, 0.9818, 0.7073], ["O", 0.7235, 0.2433, 0.8666], ["N", 0.1799, 0.1634, 0.5854], ["O", 0.5845, 0.5421, 0.0907], ["N", 0.0625, 0.8567, 0.2866], ["O", 0.6367, 0.8939, 0.0536], ["O", 0.3338, 0.0189, 0.7264], ["Si", 0.7955, 0.3549, 0.1646], ["Si", 0.6876, 0.224, 0.4782], ["O", 0.3636, 0.4719, 0.8445], ["N", 0.2796, 0.3978, 0.6134], ["Si", 0.3731, 0.9093, 0.38], ["N", 0.134, 0.2558, 0.2536], ["Si", 0.2456, 0.9874, 0.826], ["O", 0.2703, 0.6202, 0.5485], ["Si", 0.2394, 0.226, 0.9023], ["Si", 0.7913, 0.4603, 0.5107], ["Si", 0.1273, 0.3997, 0.2936], ["Si", 0.54, 0.7126, 0.4124], ["N", 0.0021, 0.5908, 0.7755], ["N", 0.2129, 0.6958, 0.1938], ["O", 0.5225, 0.186, 0.7904], ["O", 0.9532, 0.0188, 0.9307], ["O", 0.2878, 0.899, 0.2731], ["Si", 0.9866, 0.96, 0.8096], ["N", 0.574, 0.1792, 0.3947], ["Si", 0.1864, 0.0357, 0.0634], ["O", 0.4257, 0.6795, 0.8583], ["Si", 0.9447, 0.7829, 0.2309], ["Si", 0.1849, 0.8374, 0.2102], ["O", 0.4406, 0.7181, 0.1001]]}, "structure_after_r2scan": {"lattice_angstrom": [[11.839, -0.262, -0.058], [-0.262, 11.687, -0.12], [-0.058, -0.12, 11.898]], "sites_fractional": [["Si", 0.3305, 0.5928, 0.8984], ["N", 0.6525, 0.3327, 0.198], ["O", 0.8492, 0.558, 0.4264], ["N", 0.0652, 0.6576, 0.0114], ["Si", 0.3974, 0.8035, 0.7984], ["N", 0.32, 0.1837, 0.3892], ["N", 0.9847, 0.6398, 0.2301], ["Si", 0.3698, 0.4018, 0.7337], ["O", 0.7864, 0.1338, 0.4727], ["Si", 0.8316, 0.0355, 0.3905], ["Si", 0.7802, 0.3734, 0.8941], ["O", 0.0872, 0.5059, 0.5584], ["O", 0.4109, 0.2129, 0.6018], ["Si", 0.5259, 0.4771, 0.5375], ["N", 0.1127, 0.4468, 0.9293], ["Si", 0.2388, 0.0952, 0.4774], ["O", 0.0994, 0.2249, 0.8813], ["N", 0.616, 0.0715, 0.9553], ["O", 0.2941, 0.8643, 0.8621], ["O", 0.4106, 0.5732, 0.2366], ["N", 0.5923, 0.1005, 0.1778], ["Si", 0.4521, 0.2549, 0.379], ["N", 0.4108, 0.7793, 0.4273], ["Si", 0.6726, 0.0322, 0.0858], ["N", 0.391, 0.8066, 0.6549], ["Si", 0.9265, 0.9896, 0.0587], ["O", 0.2189, 0.442, 0.3937], ["N", 0.5439, 0.2889, 0.0157], ["Si", 0.5809, 0.9367, 0.9338], ["N", 0.4209, 0.2625, 0.2317], ["Si", 0.2792, 0.2019, 0.2526], ["Si", 0.7036, 0.8173, 0.3337], ["O", 0.1178, 0.9871, 0.7809], ["Si", 0.2755, 0.2449, 0.6395], ["Si", 0.9867, 0.7246, 0.741], ["N", 0.7158, 0.4708, 0.82], ["Si", 0.0946, 0.5828, 0.8892], ["Si", 0.0267, 0.9737, 0.3625], ["O", 0.8805, 0.4528, 0.6152], ["N", 0.5006, 0.4376, 0.6781], ["Si", 0.591, 0.0538, 0.3159], ["Si", 0.2181, 0.486, 0.5271], ["Si", 0.3321, 0.6409, 0.146], ["O", 0.5159, 0.8801, 0.8331], ["O", 0.0536, 0.3688, 0.721], ["Si", 0.0968, 0.61, 0.1487], ["O", 0.9103, 0.3439, 0.879], ["Si", 0.2082, 0.435, 0.038], ["N", 0.9227, 0.9489, 0.4628], ["Si", 0.5428, 0.2383, 0.1568], ["O", 0.4829, 0.969, 0.328], ["O", 0.5169, 0.0228, 0.6268], ["N", 0.3011, 0.5535, 0.0313], ["N", 0.9628, 0.7629, 0.6131], ["O", 0.0395, 0.0861, 0.107], ["O", 0.1437, 0.0392, 0.391], ["Si", 0.6402, 0.4631, 0.7092], ["O", 0.2602, 0.309, 0.0165], ["Si", 0.004, 0.1822, 0.2193], ["N", 0.5964, 0.7121, 0.2826], ["N", 0.0055, 0.8129, 0.8555], ["N", 0.1434, 0.4711, 0.1632], ["Si", 0.9244, 0.8964, 0.5944], ["N", 0.7645, 0.4035, 0.0326], ["Si", 0.9179, 0.5362, 0.3104], ["N", 0.3228, 0.9762, 0.4978], ["Si", 0.0404, 0.3415, 0.8524], ["Si", 0.5943, 0.2066, 0.9054], ["N", 0.4904, 0.6128, 0.5089], ["N", 0.7075, 0.9728, 0.3311], ["O", 0.4863, 0.3789, 0.4436], ["O", 0.6504, 0.7945, 0.4618], ["N", 0.8258, 0.7848, 0.2927], ["N", 0.1601, 0.8923, 0.066], ["O", 0.2152, 0.6337, 0.8387], ["N", 0.9431, 0.0786, 0.302], ["O", 0.8263, 0.4702, 0.2319], ["N", 0.3041, 0.2732, 0.7828], ["O", 0.9024, 0.265, 0.1779], ["N", 0.6694, 0.497, 0.5743], ["O", 0.2558, 0.0947, 0.1643], ["Si", 0.5261, 0.636, 0.18], ["Si", 0.6266, 0.4105, 0.0743], ["N", 0.9372, 0.8468, 0.085], ["Si", 0.0061, 0.48, 0.6624], ["Si", 0.3916, 0.9546, 0.6202], ["Si", 0.0442, 0.8013, 0.9974], ["O", 0.0086, 0.439, 0.3393], ["N", 0.2489, 0.084, 0.9401], ["O", 0.8082, 0.0431, 0.0955], ["Si", 0.5219, 0.1607, 0.6577], ["Si", 0.3804, 0.7015, 0.5442], ["O", 0.6363, 0.2258, 0.6091], ["O", 0.7563, 0.3431, 0.4502], ["N", 0.8978, 0.9759, 0.7039], ["O", 0.718, 0.2481, 0.8669], ["N", 0.1804, 0.1573, 0.5852], ["O", 0.5826, 0.5393, 0.0977], ["N", 0.0587, 0.8595, 0.2796], ["O", 0.6344, 0.892, 0.0487], ["O", 0.33, 0.019, 0.7254], ["Si", 0.7965, 0.3537, 0.1648], ["Si", 0.6883, 0.2243, 0.4819], ["O", 0.3702, 0.4765, 0.8459], ["N", 0.2843, 0.3966, 0.6148], ["Si", 0.3725, 0.9073, 0.3814], ["N", 0.1349, 0.2575, 0.2535], ["Si", 0.2448, 0.9879, 0.8264], ["O", 0.2699, 0.6176, 0.5507], ["Si", 0.2374, 0.2276, 0.9008], ["Si", 0.7927, 0.4659, 0.5118], ["Si", 0.129, 0.4028, 0.2918], ["Si", 0.5398, 0.7158, 0.416], ["N", 0.0073, 0.5871, 0.7703], ["N", 0.2112, 0.7001, 0.19], ["O", 0.5194, 0.1844, 0.7925], ["O", 0.9483, 0.0141, 0.9284], ["O", 0.2874, 0.9013, 0.2743], ["Si", 0.9851, 0.9562, 0.8087], ["N", 0.5755, 0.1775, 0.3965], ["Si", 0.1834, 0.0376, 0.0616], ["O", 0.4247, 0.6879, 0.8612], ["Si", 0.9397, 0.7815, 0.224], ["Si", 0.1823, 0.8415, 0.2078], ["O", 0.4438, 0.7204, 0.1048]]}, "run_times": ["r²SCAN and HSE06 on the channel's crystal in our DFT code (8 atoms): 8 s on 16 vCPUs (Intel Xeon).", "melt, quench and vibrations of the glass with PET-MAD, 6 runs (125 atoms): 1,807 to 3,124 s each on 4 vCPUs (AMD EPYC).", "r²SCAN relaxation of the glass in our DFT code, 5 runs (125 atoms): 89 to 434 s each on 16 vCPUs (AMD EPYC).", "levels of the glass in our DFT code, once with HSE06 and twice with dielectric-dependent PBE0, 5 runs (125 atoms): 281 to 481 s each on 16 vCPUs (AMD EPYC, Intel Xeon).", "r²SCAN relaxation of the glass in our DFT code, with no result: 279 s on 16 vCPUs (AMD EPYC).", "melt and quench of the insulator on the channel with PET-MAD, 10 runs (297 atoms): 744 to 2,793 s each on 16 vCPUs (AMD EPYC, Intel Xeon).", "r²SCAN relaxation of the stack in our DFT code, 10 runs (393 atoms): 163 to 406 s each on 16 vCPUs (AMD EPYC, Intel Xeon)."]}